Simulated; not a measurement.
{"formula": "FeGe(OH)6", "space_group": "P-1", "property": "the elastic constants, and the bulk, shear and Young's moduli", "method": {"name": "small strains, starting from the crystal as relaxed in rev-vdW-DF2", "program": "VASP 6.6.1", "run_in": "rev-vdW-DF2", "as_run": ["VASP strained the relaxed crystal, in rev-vdW-DF2."], "in_general": "The cell is strained slightly along each independent direction, its atoms are relaxed, and the elastic constants are read from the stresses, in the ground state's own method and magnetic order. The moduli are Hill's means for a dense polycrystal at 0 K. They say how a perfect crystal gives at first, and nothing of when it yields or breaks. Our DFT code, VASP or ABINIT gives the forces and stresses, and our own scripts fit the constants to them. Outside our DFT code they also relax the atoms, and they correct VASP's stress for its cutoff.", "caveats": ["The real crystal is in P4₂/n, with its H disordered. This is an ordered model of it."]}, "notes": ["VASP strained the relaxed crystal, in rev-vdW-DF2."], "values": {"bulk_modulus_in_GPa": null, "shear_modulus_in_GPa": null, "Young's_modulus_in_GPa": null}, "structure": {"cell": {"a": 7.448, "b": 7.537, "c": 7.556, "alpha": 90.15, "beta": 90.28, "gamma": 90.22}, "sites": [["Fe", "1a", 0, 0, 0], ["Fe", "1e", 0.5, 0.5, 0], ["Fe", "1f", 0.5, 0, 0.5], ["Fe", "1g", 0, 0.5, 0.5], ["Ge", "1b", 0, 0, 0.5], ["Ge", "1c", 0, 0.5, 0], ["Ge", "1d", 0.5, 0, 0], ["Ge", "1h", 0.5, 0.5, 0.5], ["O", "2i", 0.0594, 0.4257, 0.7659], ["O", "2i", 0.0746, 0.0751, 0.7321], ["O", "2i", 0.085, 0.7363, 0.9379], ["O", "2i", 0.0879, 0.7649, 0.5533], ["O", "2i", 0.2343, 0.0668, 0.4176], ["O", "2i", 0.2374, 0.4341, 0.0772], ["O", "2i", 0.263, 0.0822, 0.0615], ["O", "2i", 0.2651, 0.421, 0.4283], ["O", "2i", 0.4118, 0.5549, 0.7344], ["O", "2i", 0.4166, 0.9412, 0.7636], ["O", "2i", 0.4281, 0.7674, 0.0735], ["O", "2i", 0.4364, 0.735, 0.429], ["H", "2i", 0.0669, 0.2919, 0.7582], ["H", "2i", 0.0955, 0.7395, 0.8066], ["H", "2i", 0.202, 0.0343, 0.7418], ["H", "2i", 0.2137, 0.7608, 0.5083], ["H", "2i", 0.2394, 0.0598, 0.2851], ["H", "2i", 0.2411, 0.4384, 0.2107], ["H", "2i", 0.2594, 0.2162, 0.0581], ["H", "2i", 0.2606, 0.2882, 0.4361], ["H", "2i", 0.2865, 0.5086, 0.7369], ["H", "2i", 0.2989, 0.7574, 0.0358], ["H", "2i", 0.404, 0.8097, 0.7598], ["H", "2i", 0.4325, 0.739, 0.2968]], "relaxed_in": "rev-vdW-DF2", "starting_structure": "one from the Crystallography Open Database (Ross et al., American Mineralogist, 1988), to which we added H by geometry"}, "notes_on_the_results": {"notes": ["Stiffness: no result. A strained cell's calculation didn't finish."]}, "run_times": {"this_calculation": ["The learned potential PET-OMat, finite-difference Hessian to precondition DFT's relaxation, 3 runs (56 atoms): 26 to 50 s each on 4 vCPUs, summing to 1.8 min.", "VASP, rev-vdW-DF2 relaxation (56 atoms, 16 k-points, spin-polarised, 4 steps): 2.7 h on 32 vCPUs (AMD EPYC).", "VASP, rev-vdW-DF2 single point (56 atoms, 4×4×4 k-mesh, spin-polarised): 1.9 h on 32 vCPUs (AMD EPYC).", "VASP, rev-vdW-DF2 relaxation in a fixed cell for the elastic constants, unfinished (56 atoms, 6×6×6 k-mesh, spin-polarised): 5.0 h on 32 vCPUs (Intel Xeon).", "Together these used 306 vCPU-hours."]}}